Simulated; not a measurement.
{"formula": "C10H10O4", "space_group": "P-1", "property": "Bader charges", "method": {"name": "r²SCAN+rVV10, with Bader's analysis of the density", "program": "our DFT code", "known_error": "In our tests on over 100 crystals, our DFT code's and VASP's mean charges of an element differed by 0.01 e in the median, and by about 0.3 e at most, in perchlorates, where our DFT code's match a calculation with all the electrons."}, "notes": ["Sites are numbered by element in the order of the structure's list, and are given only where an element's atoms differ by 0.05 e or more.", "A Bader charge is not an oxidation state: in a salt it's usually smaller, and in an alloy it also counts how the atoms share the space.", "Our own script averages the atoms' charges, and gives any maximum of the density on a bond between two like atoms of a non-metal or metalloid to those atoms.", "The remaining notes are on the crystal's structure and ground state.", "In a crystal of molecules, the gap in r²SCAN+rVV10 was typically 35 to 45% narrower than by G₀W₀ in our tests."], "structure": {"cell": {"a": 5.907, "b": 7.868, "c": 9.902, "alpha": 76.4, "beta": 81.61, "gamma": 75.22}, "sites": [["C", "2i", 0.0444, 0.3132, 0.3998], ["C", "2i", 0.0618, 0.0349, 0.7738], ["C", "2i", 0.0754, 0.1513, 0.3418], ["C", "2i", 0.0941, 0.8703, 0.7355], ["C", "2i", 0.1334, 0.8261, 0.2591], ["C", "2i", 0.274, 0.012, 0.3713], ["C", "2i", 0.2839, 0.2547, 0.985], ["C", "2i", 0.3047, 0.8504, 0.3305], ["C", "2i", 0.3017, 0.7214, 0.7801], ["C", "2i", 0.3817, 0.3303, 0.0827], ["H", "2i", 0.1052, 0.3297, 0.966], ["H", "2i", 0.1528, 0.7, 0.2274], ["H", "2i", 0.192, 0.0535, 0.8315], ["H", "2i", 0.1803, 0.4178, 0.5164], ["H", "2i", 0.2883, 0.1129, 0.0279], ["H", "2i", 0.2465, 0.5983, 0.8327], ["H", "2i", 0.396, 0.2633, 0.8867], ["H", "2i", 0.4044, 0.0328, 0.4276], ["H", "2i", 0.4275, 0.6901, 0.6921], ["H", "2i", 0.4587, 0.7438, 0.3563], ["O", "2i", 0.1355, 0.5649, 0.6086], ["O", "2i", 0.222, 0.3145, 0.4659], ["O", "2i", 0.2928, 0.4706, 0.1203], ["O", "2i", 0.4151, 0.7775, 0.8758]], "relaxed_in": "r²SCAN+rVV10", "starting_structure": "a measured one from the Crystallography Open Database"}, "values": {"mean_charges_e": {"C": 0.35, "H": 0.14, "O": -1.22}, "charges_of_unlike_sites_e": {"C1": 1.64, "C2": -0.02, "C3": -0.01, "C4": -0.02, "C5": -0.05, "C6": -0.03, "C7": -0.05, "C8": -0.03, "C9": 0.45, "C10": 1.64, "H1": 0.08, "H2": 0.11, "H3": 0.08, "H4": 0.66, "H5": 0.06, "H6": 0.08, "H7": 0.07, "H8": 0.07, "H9": 0.11, "H10": 0.07, "O1": -1.25, "O2": -1.24, "O3": -1.25, "O4": -1.16}, "mean_basin_volumes_Å3": {"C": 9.1, "H": 5.7, "O": 16.1}}, "ground_state": {"method": "r²SCAN+rVV10", "program": "our DFT code", "energy_above_hull_meV_per_atom": 177, "magnetic_order": "none"}, "notes_on_the_results": {"notes": ["The remaining notes are on the crystal's structure and ground state.", "Its volume ends 6% smaller than in the measured structure from which it began. The calculation leaves out thermal and zero-point expansion."]}, "run_times": {"this_property": ["Our DFT code, r²SCAN+rVV10 single point with Bader charges (48 atoms, 100 k-points): 31 s on 16 vCPUs (Intel Xeon)."]}}